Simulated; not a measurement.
{"formula": "Ac2HgS4", "space_group": "C2/m", "property": "relaxed structure and formation energy", "method": {"name": "r²SCAN+rVV10", "program": "dft", "known_error": "On compounds with a large volume per atom in our tests, it missed measured formation enthalpies by 0.06 eV per atom and volumes by 1.7% on average."}, "notes": ["A learned potential took the relaxation's first steps, and DFT finished it. No distortion of lower symmetry was looked for, except any that an order of spins or orbitals brings, so the crystal may be unstable against one.", "The values with spin–orbit coupling rest on a further run, with no atom moved. All the others leave it out.", "The hull is built from a list of measured and predicted phases of these elements, in the same method. Most of those were relaxed by a learned potential and then loosely by DFT, which in a few left the potential's cell as it was.", "A label such as Ac1 counts that element's sites, in the structure's order.", "Our list of phases has no other structure of this formula, so none was compared.", "Actinium has no stable isotope, so this crystal is radioactive.", "The gap in r²SCAN+rVV10 is typically 20 to 30% too narrow, by our tests."], "structure": {"cell": {"a": 17.226, "b": 4.632, "c": 12.543, "beta": 119.85}, "sites": [["Hg", "4i", 0.1253, 0, 0.1737], ["Ac", "4i", 0.1632, 0, 0.7999], ["Ac", "4i", 0.3782, 0, 0.5462], ["S", "4i", 0.0389, 0, 0.2684], ["S", "4i", 0.2019, 0, 0.0642], ["S", "4i", 0.2348, 0, 0.6204], ["S", "4i", 0.4239, 0, 0.3489]], "relaxed_in": "r²SCAN+rVV10", "before_relaxation": {"source": "a calculated one from the Alexandria database", "space_group": "C2/m", "cell": {"a": 17.259, "b": 4.694, "c": 12.561, "beta": 118.93}, "sites": [["Hg", "4i", 0.1265, 0, 0.174], ["Ac", "4i", 0.1613, 0, 0.7973], ["Ac", "4i", 0.3781, 0, 0.5456], ["S", "4i", 0.0405, 0, 0.2724], ["S", "4i", 0.2065, 0, 0.0661], ["S", "4i", 0.2314, 0, 0.6162], ["S", "4i", 0.4244, 0, 0.3482]]}}, "values": {"formation_energy_eV_per_atom": -1.865, "energy_above_hull_meV_per_atom": 30, "cohesive_energy_eV_per_atom": 4.83, "band_gap_eV": 2.55, "gap_is_direct": false, "least_direct_gap_eV": 2.57, "density_g_per_cm3": 5.99, "volume_Å3_per_atom": 31.01, "magnetic_order": "none", "formation_energy_with_spin_orbit_eV_per_atom": -1.864, "band_gap_with_spin_orbit_eV": 2.51, "least_direct_gap_with_spin_orbit_eV": 2.56, "dimensions_of_bonding": 3, "is_polar": false, "nearest_neighbours_Å": {"Hg–S": 2.32, "Ac–S": 2.88}, "neighbours": {"Hg": "2 S at 2.32 and 2.33 Å (176° apart) [2 more S at 3.41 Å]", "Ac1 and Ac2": "7 S at 2.88 to 3.14 Å", "S1 and S2": "1 Hg at 2.32 to 2.33 Å and 3 Ac at 3.04 to 3.14 Å", "S3": "4 Ac (1 at 3.04, 1 at 3.06 and 2 at 3.08 Å)", "S4": "4 Ac (2 at 2.88, 1 at 2.95 and 1 at 2.98 Å)"}, "lowest_mixture_of_other_formulas": [{"formula": "Ac2S3", "space_group": "Pnma", "share_of_atoms": 0.714, "formation_energy_eV_per_atom": -2.557, "structure_is_by_analogy": true}, {"formula": "HgS", "space_group": "P3_221", "share_of_atoms": 0.286, "formation_energy_eV_per_atom": -0.242, "structure_is_from": "the Materials Project"}], "energy_above_that_mixture_meV_per_atom": 30}, "notes_on_the_results": {"notes": ["Through its 7 S, Ac1 shares edges with 8 Ac, and a corner with 1 Ac. Through its 7 S, Ac2 shares edges with 9 Ac, and a corner with 1 Ac. That count leaves out Hg.", "The formation energy is relative to solid Hg, fcc Ac and orthorhombic S₈.", "The relaxed crystal is itself among the listed phases, one from Alexandria.", "No moments survive from a start with parallel spins.", "The band gap is indirect, from a point near k = (1, 0.44, −0.5) to Γ. The least direct gap lies at Γ. Here k is in the reciprocal axes of the conventional cell."]}, "run_times": {"relaxation_and_ground_state": ["The learned potential PET-MAD, first guess at the structure, which DFT may not use (14 atoms): 17 s on 4 vCPUs (AMD EPYC).", "r²SCAN+rVV10 single point, 2 runs (14 atoms, 24 k-points): 53 s and 2.4 min (spin-polarised) on 4 vCPUs (Intel Xeon).", "r²SCAN+rVV10 single point (14 atoms, 108 k-points): 20 s on 16 vCPUs (AMD EPYC).", "r²SCAN+rVV10 relaxation (14 atoms, 24 k-points, 8 steps): 1.8 min on 16 vCPUs (Intel Xeon).", "r²SCAN+rVV10 single point with band energies, 2 runs (14 atoms, 24 k-points): 20 s (bands at 64 k-points) and 28 s (bands at 50 k-points) on 16 vCPUs.", "r²SCAN+rVV10+SOC single point with band energies (14 atoms, 24 k-points, bands at 10 k-points): 1.8 min on 16 vCPUs (Intel Xeon).", "Together these used 89 vCPU-minutes."]}}